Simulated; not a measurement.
{"formula": "Cs2CdI2Cl2", "space_group": "I4/mmm", "property": "relaxed structure and formation energy", "method": {"name": "r²SCAN+rVV10", "program": "dft"}, "notes": ["A learned potential took the relaxation's first steps, and DFT finished it. No distortion of lower symmetry was looked for, except any that an order of spins or orbitals brings, so the crystal may be unstable against one.", "The values with spin–orbit coupling rest on a further run, with no atom moved. All the others leave it out.", "The hull is built from a list of measured and predicted phases of these elements, in the same method. Most of those were relaxed by a learned potential and then loosely by DFT, which in a few left the potential's cell as it was.", "The formation energy is relative to bcc Cs, hcp Cd, solid I₂ and Cl₂ molecules.", "Our list of phases has no other structure of this formula, so none was compared.", "The gap of a halide in r²SCAN+rVV10 is typically 25 to 35% too narrow, by our tests.", "With spin–orbit coupling a gap in r²SCAN+rVV10 is usually too narrow, so it needn't be nearer the real one than the gap without."], "values": {"formation_energy_eV_per_atom": -1.7, "energy_above_hull_meV_per_atom": 0, "cohesive_energy_eV_per_atom": 2.9, "band_gap_eV": 2.82, "gap_is_direct": true, "least_direct_gap_eV": 2.82, "density_g_per_cm3": 4.4, "volume_Å3_per_atom": 37.94, "magnetic_order": "none", "formation_energy_with_spin_orbit_eV_per_atom": -1.692, "band_gap_with_spin_orbit_eV": 2.53, "least_direct_gap_with_spin_orbit_eV": 2.53, "dimensions_of_bonding": 3, "is_polar": false, "nearest_neighbours_Å": {"Cd–Cl": 2.71, "Cd–I": 2.91, "Cs–Cl": 3.56}, "neighbours": {"Cs": "4 Cl at 3.56 Å and 5 I (1 at 3.84 and 4 at 3.88 Å)", "Cd": "4 Cl at 2.71 Å and 2 I at 2.91 Å [CdCl₄I₂ octahedron]", "I": "1 Cd at 2.91 Å and 5 Cs (1 at 3.84 and 4 at 3.88 Å)", "Cl": "2 Cd at 2.71 Å (180° apart) and 4 Cs at 3.56 Å"}, "lowest_mixture_of_other_formulas": [{"formula": "Cs3CdI5", "space_group": "Pnma", "share_of_atoms": 0.514, "formation_energy_eV_per_atom": -1.452, "structure_is_from": "the Materials Project"}, {"formula": "Cs4Cd3Cl10", "space_group": "I4/mmm", "share_of_atoms": 0.486, "formation_energy_eV_per_atom": -1.925, "structure_is_from": "Alexandria"}], "energy_above_that_mixture_meV_per_atom": -18}, "structure": {"cell": {"a": 5.416, "c": 18.106}, "sites": [["Cs", "4e", 0, 0, 0.3726], ["Cd", "2a", 0, 0, 0], ["I", "4e", 0, 0, 0.1605], ["Cl", "4c", 0, 0.5, 0]], "relaxed_in": "r²SCAN+rVV10", "before_relaxation": {"source": "a calculated one, made by putting other elements into a structure from the Materials Project or the Crystallography Open Database and relaxing it with the learned potential PET-OMat", "space_group": "I4/mmm", "cell": {"a": 5.562, "c": 18.574}, "sites": [["Cs", "4e", 0, 0, 0.3735], ["Cd", "2a", 0, 0, 0], ["I", "4e", 0, 0, 0.1569], ["Cl", "4c", 0, 0.5, 0]]}}, "notes_on_the_results": {"notes": ["Through its 2 I and 4 Cl, Cd shares corners with 4 Cd (Cd–Cl–Cd 180°). That count leaves out Cs.", "The relaxed crystal is itself among the listed phases, one from Alexandria.", "No moments survive from a start with parallel spins.", "The band gap is direct, at Γ. The valence bands are as high at the zone-boundary point k = (0.5, 0.5, 0), to within 0.01 eV. Here k is in the reciprocal axes of the conventional cell."], "on_the_method": {"known_error": "On compounds with a large volume per atom in our tests, it missed measured formation enthalpies by 0.06 eV per atom and volumes by 1.7% on average. Its competing phases and elements may have used any of our builds. Put on one zero, their energies agreed within 0.13 meV per atom in nine of ten, but about one magnetic run in fifty ended in another state."}}, "run_times": {"relaxation_and_ground_state": ["The learned potential PET-MAD, first guess at the structure, which DFT may not use (7 atoms): 14 s on 4 vCPUs (AMD EPYC).", "r²SCAN+rVV10 single point, 2 runs (7 atoms): 7 s (32 k-points) and 9 s (36 k-points, spin-polarised) on 4 vCPUs (AMD EPYC).", "r²SCAN+rVV10 relaxation (7 atoms, 36 k-points, 6 steps): 14 s on 4 vCPUs (Intel Xeon).", "r²SCAN+rVV10 relaxation (7 atoms, 147 k-points, 2 steps): 7 s on 16 vCPUs (AMD EPYC).", "r²SCAN+rVV10 single point with band energies, 2 runs (7 atoms, 36 k-points): 11 s (bands at 26 k-points) and 31 s (bands at 49 k-points) on 4 vCPUs (Intel Xeon).", "r²SCAN+rVV10+SOC single point with band energies, 2 runs (7 atoms, 32 k-points): 8 s (bands at 9 k-points) and 12 s (with a search for the band edges over many further k-points) on 16 vCPUs (AMD EPYC).", "Together these used 13 vCPU-minutes."]}}